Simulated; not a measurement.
{"property": "formation energy and charge levels of a defect in a 2D semiconductor or insulator", "host": "monolayer HfSe₂ (1T)", "formula": "HfSe2", "defect": "Sn on a site of Hf", "symbol": "Sn_Hf", "series": ["Atoms on a site of Hf, in monolayer HfSe₂, with what is put in changing", "Monolayers with Sn on the site of a cation, with the host changing"], "method": "Plane-wave PAW DFT in our DFT code, on a free-standing monolayer that repeats only in its plane, with no symmetry and no vibrations. r²SCAN+rVV10 made 55 rough relaxations in a cell of 36 sites at one k-point, from different sites, remade bonds, random moves and net spins, and from the lowest neutral shapes among 120 relaxations in the learned potential PET-MAD and in another. r²SCAN+rVV10 relaxed the lowest few at each charge in the main cell of 108 sites at Γ, and HSE06, which has no dispersion here, relaxed the lowest few of those, and each charge's shape at the next. r²SCAN+rVV10 also tried HSE06's lowest. rev-vdW-DF2 relaxed only r²SCAN+rVV10's lowest, or failing that HSE06's. Each of these three functionals has its own lattice, which is held. Forces were brought under 0.025 eV/Å. The charges from −2 to +2 were tried. The screened hybrid is a single point on HSE06's structure. It is r²SCAN with a share of exact exchange that follows the sheet's calculated screening, from 8% at short range to 100% at long range. Spin–orbit coupling is only in the values that name it, which are single points with any moment along the normal. Each listed charge's lowest state in the main cell was tested by our DFT code's search for lower electronic states. A charged cell is corrected to a lone defect by our own form of the dielectric-slab correction (after Komsa and others, Phys. Rev. X 4, 031044), with r²SCAN+rVV10's static polarisabilities and the far atoms' potentials.", "lab_check_and_known_error": "This kind missed its lab check for levels, sites and ionisation energies, and passed it for the type of doping. The levels were measured by tunnelling in Mo and W dichalcogenides on substrates, while these sheets are free, and are themselves uncertain by 0.1 to 0.35 eV. With spin–orbit shifts added, HSE06's one-electron levels missed 21 measured depths by 0.30 eV on average (14% of the gap, against a mark of 10%), mostly by being shallower, and ordered 87% of clearly different pairs rightly. Its charge transition levels missed 12 by 0.29 eV (15%), the screened hybrid's by 0.27 (14%), and both ordered only 55% rightly. HSE06 had the measured type of doping in 24 of 26 cases, and the site, shape or spin in 10 of 14, some of them measured on thicker crystals, and two hosts' ionisation energies missed by 3% on average. Before doubtful measurements were set aside those were 25 of 29, 10 of 15 and, for three hosts, 6%. No formation energy was checked against a measurement. In r²SCAN+rVV10, and mostly in Mo and W dichalcogenides, a cell about twice as large moved formation energies and levels by 0.02 eV on average (under 1% of the mean energy or gap), though a shallow carrier's can move by 0.2. In that functional VASP repeated 49 formation energies to 0.02 eV on average (0.7% of their mean size), and 99 levels to under 0.01 eV (0.3% of the gap). In 59 cases from across this kind, a search with three times the starts found an HSE06 state that was over 0.1 eV lower (4% of a typical gap) at 10 of 195 charges, by up to 0.85 eV, though at none in a Mo or W dichalcogenide.", "definitions": "A defect counts as named while its guests stay near their sites and no other atom leaves its own by most of a bond. Other defects of the same atoms, such as swaps, weren't searched in full. Charge transition levels are thermodynamic, between the lowest shapes and spins found at each charge, and include the weakly screened energy of charging a sheet in vacuum. Of the band gaps, only the screened hybrid's and G₀W₀'s have that energy too, so a level just beyond another method's edge (a negative depth) can be inside a free sheet's gap. The screened hybrid's depths can be a few tenths of an eV too large, as its gap is mostly wider than G₀W₀'s and lacks spin–orbit coupling. A substrate or a dielectric would narrow the gap, and make donors and acceptors shallower. A carrier spreads over the cell if its mean weight on the outer half of the atoms is over 60% of that on all. A charge that is only such a carrier isn't counted, and a method that doesn't hold a charge has no value for its levels. A defect that is positive at mid-gap acts as a donor, and one that is negative as an acceptor, while a neutral one may still be a deep trap. There two charges are given where a level lies within 0.1 eV, and a neutral defect's spread carrier counts as given up. The screening length is 2π times the in-plane polarisability. One-electron levels are Kohn–Sham eigenvalues above that method's valence band, aligned by the far atoms with no charge correction. They're among the ten bands on either side of the last filled one, less those that spread over the cell. Without spin or spin–orbit coupling each holds two electrons. HSE06's solid reservoirs have r²SCAN+rVV10's cells, which are scaled to its own minimum unless they hold layers, chains or molecules. In a limit that is rich in one of the host's elements, the monolayer sets the other's, and no further compound is considered. A method in which the monolayer is unstable against its elements has no such limits. Heights count from the bent sheet, and nearest atoms are in Å from the defect's middle, with z along the normal. Moments are Hirshfeld's. A small v is a vacancy.", "notes": ["In HSE06 the level to the charge +2 lies well inside the valence band, and isn't listed.", "In HSE06 the level to the charge +1 lies well inside the valence band, and isn't listed.", "In HSE06 the charge -2 is stable over less than 0.15 eV, which is within the method's error."], "host_values": {"lattice_constants_Å": {"HSE06": [3.771], "r²SCAN+rVV10": [3.755], "rev-vdW-DF2": [3.75]}, "bonds_in_HSE06_Å": {"Hf–Se": [2.68]}, "band_gap_eV": {"HSE06": 1.36, "screened hybrid": 2.06, "r²SCAN+rVV10": 0.95, "rev-vdW-DF2": 0.57, "r²SCAN+rVV10 with spin–orbit coupling": 0.78, "G₀W₀ from r²SCAN, on HSE06's structure": 2.03}, "valence_band_from_the_vacuum_eV": {"HSE06": -6.14, "screened hybrid": -6.49, "r²SCAN+rVV10": -5.9, "rev-vdW-DF2": -5.69, "r²SCAN+rVV10 with spin–orbit coupling": -5.71}, "static_screening_length_in_r²SCAN+rVV10_Å": 133.8, "formation_energy_eV_per_formula_unit": {"HSE06": -4.65, "r²SCAN+rVV10": -4.4, "rev-vdW-DF2": -3.82}}, "formation_energy_when_neutral_eV": {"from α-Sn and hcp Hf": {"HSE06": 3.88, "r²SCAN+rVV10": 3.76, "rev-vdW-DF2": 3.49}, "on the two limits": "They are lower bounds, since a guest's own compounds with the host's elements may form first, which can raise them by several eV.", "Hf-rich, with Sn from α-Sn": {"HSE06": 3.88, "r²SCAN+rVV10": 3.76, "rev-vdW-DF2": 3.49}, "Se-rich, with Sn from α-Sn": {"HSE06": -0.77, "r²SCAN+rVV10": -0.65, "rev-vdW-DF2": -0.34}}, "charge_with_the_Fermi_level_at_mid_gap": {"HSE06": "0", "screened hybrid": "0", "r²SCAN+rVV10": "0", "rev-vdW-DF2": "0 or -1"}, "charges_stable_within_the_gap": {"HSE06": [0, -1, -2], "screened hybrid": [0, -1, -2]}, "charge_transition_levels": [{"transition": "(0/-1)", "from_the_vacuum_eV": {"HSE06": -5.11, "screened hybrid": -5.14, "r²SCAN+rVV10": -5.15, "rev-vdW-DF2": -5.32, "r²SCAN+rVV10 with spin–orbit coupling": -5.14}, "above_the_valence_band_eV": {"HSE06": 1.02, "screened hybrid": 1.35, "r²SCAN+rVV10": 0.75, "rev-vdW-DF2": 0.37, "r²SCAN+rVV10 with spin–orbit coupling": 0.57}, "below_the_conduction_band_eV": {"HSE06": 0.34, "screened hybrid": 0.7, "r²SCAN+rVV10": 0.2, "rev-vdW-DF2": 0.2, "r²SCAN+rVV10 with spin–orbit coupling": 0.21}}, {"transition": "(-1/-2)", "from_the_vacuum_eV": {"HSE06": -4.79, "screened hybrid": -4.81, "r²SCAN+rVV10": -4.79, "rev-vdW-DF2": -4.99, "r²SCAN+rVV10 with spin–orbit coupling": -4.78}, "above_the_valence_band_eV": {"HSE06": 1.34, "screened hybrid": 1.68, "r²SCAN+rVV10": 1.11, "rev-vdW-DF2": 0.7, "r²SCAN+rVV10 with spin–orbit coupling": 0.93}, "below_the_conduction_band_eV": {"HSE06": 0.02, "screened hybrid": 0.37, "r²SCAN+rVV10": -0.16, "rev-vdW-DF2": -0.13, "r²SCAN+rVV10 with spin–orbit coupling": -0.15}}], "agreement_of_the_methods": "HSE06, r²SCAN+rVV10 and rev-vdW-DF2 agree on the sign of the formation energy from the elements, and span 0.39 eV, or 10% of the largest. HSE06, screened hybrid, r²SCAN+rVV10 and rev-vdW-DF2 agree on its charge at mid-gap, though a level lies close to there. From the vacuum, the 4 functionals' (0/-1) levels span 0.21 eV, or 15% of HSE06's gap. From the vacuum, the 4 functionals' (-1/-2) levels span 0.20 eV, or 15% of HSE06's gap.", "states": [{"charge": 0, "method": "HSE06", "net_spin_μB": 0, "structure": "One Sn lies on a site of Hf, with 6 Se at 2.70 Å.", "Bader_charges_e": ["Sn +1.44"], "one_electron_levels_in_the_gap_eV": {"HSE06": ["1.05: empty, 45% on Hf, 42% on Se, 12% on Sn"], "r²SCAN+rVV10 with spin–orbit coupling": ["0.48 (×2): empty"]}, "nearest_atoms": ["Sn 0.00 0.00 0.02", "Se -1.91 1.11 -1.54", "Se 1.91 1.11 -1.54", "Se 0.00 -2.20 -1.55", "Se 1.91 -1.10 1.58", "Se -1.91 -1.11 1.58", "Se 0.00 2.20 1.59", "Hf 1.90 -3.28 0.01", "Hf 3.79 0.00 0.02", "Hf -1.90 -3.28 0.01", "Hf -1.90 3.29 0.03", "Hf 1.89 3.29 0.03", "Hf -3.79 0.00 0.02"], "next_states_found": [{"higher_by_eV": {"HSE06": 2.04}, "net_spin_μB": 0, "structure": "One Se lies 0.63 Å beyond the sheet's outer plane of atoms, bridging two atoms, with 1 Se at 2.38 Å and 1 Hf at 2.60 Å. One Sn lies 0.27 Å along the normal and 0.08 Å sideways from a site of Hf, with 5 Se at 2.79 (×2), 2.86, 2.89 and 3.03 Å and 1 Hf at 3.75 Å. A site of Se is empty, and around it Hf–Hf is 4.27 Å, against 3.77 Å in the perfect sheet. Those two sites are 2.68 Å apart."}]}, {"charge": -1, "method": "HSE06", "net_spin_μB": 1, "structure": "One Sn lies on a site of Hf, with 6 Se at 2.76 Å.", "largest_moments_μB": ["Sn 0.18", "Hf 0.05", "Hf 0.05", "Hf 0.05", "Hf 0.05", "Hf 0.05", "Hf 0.05"], "Bader_charges_e": ["Sn +1.26"], "one_electron_levels_in_the_gap_eV": {"HSE06": ["0.65: up, filled, 46% on Se, 37% on Hf, 17% on Sn", "1.05: down, empty, 43% on Se, 42% on Hf, 15% on Sn"], "r²SCAN+rVV10 with spin–orbit coupling": ["0.35: filled", "0.50: empty"]}, "charge_correction_eV": 0.44, "nearest_atoms": ["Sn 0.00 0.00 0.00", "Se 1.97 -1.14 1.56", "Se -1.97 1.14 -1.56", "Se 0.00 2.27 1.57", "Se 1.97 1.14 -1.57", "Se -1.97 -1.14 1.57", "Se 0.00 -2.27 -1.57", "Hf 1.89 -3.27 0.00", "Hf -1.89 3.27 0.00", "Hf 3.78 0.00 0.00", "Hf 1.89 3.27 0.00", "Hf -1.89 -3.27 0.00", "Hf -3.78 0.00 0.00"]}, {"charge": -2, "method": "HSE06", "net_spin_μB": 0, "structure": "One Sn lies on a site of Hf, with 6 Se at 2.84 Å.", "Bader_charges_e": ["Sn +1.05"], "one_electron_levels_in_the_gap_eV": {"HSE06": ["0.63: filled, 48% on Se, 33% on Hf, 19% on Sn"], "r²SCAN+rVV10 with spin–orbit coupling": ["0.38 (×2): filled"]}, "charge_correction_eV": 1.76, "nearest_atoms": ["Sn 0.00 0.00 0.00", "Se 0.00 -2.36 -1.57", "Se 0.00 2.37 1.57", "Se 2.05 -1.18 1.57", "Se -2.05 1.18 -1.57", "Se 2.05 1.18 -1.57", "Se -2.05 -1.18 1.57", "Hf 1.89 -3.27 0.00", "Hf -1.89 3.27 0.00", "Hf 3.77 0.00 0.00", "Hf 1.89 3.27 0.00", "Hf -1.89 -3.27 0.00", "Hf -3.78 0.00 0.00"]}], "run_times": ["r²SCAN+rVV10 single point in our DFT code (36 atoms): 17 s on 4 vCPUs (AMD EPYC).", "r²SCAN+rVV10 rough relaxations of the search, up to eight in turn, in our DFT code, 14 runs (36 atoms): 20 to 397 s each on 4 vCPUs (AMD EPYC, Intel Xeon).", "relaxations with a learned potential, and not DFT (36 atoms): 10 s on one shared H100.", "relaxations with the learned potential PET-MAD, and not DFT (36 atoms): 59 s on 16 vCPUs (Intel Xeon).", "r²SCAN+rVV10 single point in our DFT code, 6 runs (108 atoms): 45 to 105 s each on 16 vCPUs (AMD EPYC).", "r²SCAN+rVV10 relaxation in our DFT code, 10 runs (108 atoms): 83 to 849 s each on 16 vCPUs (AMD EPYC, Intel Xeon).", "HSE06 single point in our DFT code (108 atoms): 14 s on one H200.", "HSE06 relaxation in our DFT code, 5 runs (108 atoms): 209 to 1,211 s each on 16 vCPUs (AMD EPYC, Intel Xeon).", "HSE06 relaxation in our DFT code, 3 runs (108 atoms): 14 to 26 s each on one H200.", "HSE06 relaxation in our DFT code, 2 runs (108 atoms): 16 to 25 s each on one H100.", "HSE06 search for a lower electronic state in our DFT code, in which at least one calculation stopped for want of memory, 2 runs (108 atoms): 4,123 to 4,363 s each on 16 vCPUs (Intel Xeon).", "HSE06 search for a lower electronic state in our DFT code, 2 runs (108 atoms): 1,593 to 2,415 s each on 60 vCPUs (AMD EPYC, Intel Xeon).", "r²SCAN+rVV10 search for a lower electronic state in our DFT code, 4 runs (108 atoms): 237 to 275 s each on 16 vCPUs (AMD EPYC).", "screened hybrid single point in our DFT code (108 atoms): 35 s on one H200.", "screened hybrid single point with a search for a lower electronic state in our DFT code (108 atoms): 1,553 s on 32 vCPUs (AMD EPYC).", "rev-vdW-DF2 single point in our DFT code (108 atoms): 38 s on 16 vCPUs (AMD EPYC).", "rev-vdW-DF2 relaxation with a search for a lower electronic state in our DFT code, 4 runs (108 atoms): 74 to 189 s each on 16 vCPUs (AMD EPYC).", "r²SCAN+rVV10 spin–orbit single point in our DFT code (108 atoms): 21 s on one H100.", "r²SCAN+rVV10 spin–orbit single point with a search for a lower electronic state in our DFT code (108 atoms): 448 s on 32 vCPUs (AMD EPYC).", "HSE06 search for a lower electronic state in our DFT code, 3 runs (108 atoms): 43 to 59 s each on one H200.", "screened hybrid single point with a search for a lower electronic state in our DFT code, 3 runs (108 atoms): 66 to 123 s each on one H200.", "r²SCAN+rVV10 spin–orbit single point with a search for a lower electronic state in our DFT code, 2 runs (108 atoms): 31 to 52 s each on one H200.", "r²SCAN+rVV10 spin–orbit single point with a search for a lower electronic state in our DFT code (108 atoms): 28 s on one H100."]}